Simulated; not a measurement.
{"property": "XPS core-level shifts at a defect", "host": "silicon", "formula": "Si", "space_group": "Fd-3m", "defect": "As on a site of Si next to an interstitial F", "symbol": "As_Si–F_i(0)", "charge": 0, "series": ["Core-level shifts of F in silicon", "Core-level shifts of As in silicon", "Core-level shifts of the host's atoms around a guest on a site of Si next to an interstitial F in silicon"], "method": "Every value is calculated by DFT, and not measured, in the plane-wave PAW program VASP 6.6.1. The cell has 216 sites, on a lattice from r²SCAN in our DFT code, with one mean-value k-point, a cutoff of 410 eV and the PAW files As_GW, F and Si_GW. The start is the lowest state of this charge in an earlier search of many sites, shapes and spins, in r²SCAN and HSE06. Its relaxation is in the meta-GGA r²SCAN, as a closed shell. That state's bonds, charges and core levels are used to choose at most three atoms, within 5.5 Å of the defect. On that structure, r²SCAN, the screened hybrid HSE06 and the GGA PBEsol give each one's binding energy as the difference of two total energies (ΔSCF), without and with a whole core hole. Its electron leaves the cell, the valence electrons relax, and the atoms and the other core electrons are held. The hole has no spin, and there is no spin–orbit coupling. Such an energy holds a constant of the PAW file, so only its shift is given, from a reference in the same supercell. Our own code aligns each cell with the perfect one by its far atoms' core levels, and takes out the potential of a charged defect's images, as Kumagai and Oba's point charges (Phys. Rev. B 89, 195205) in the crystal's calculated static permittivity. The warm-ups start from neutral atoms' density, which in a charged cell draws a harmless warning from VASP's mixer (BRMIX).", "definitions": "A positive shift is to a higher binding energy. It's that between two peaks of one sample, with one Fermi level, in the limit of few defects. A defect that moves the Fermi level also moves all the peaks together, which isn't counted. A charged defect's own potential is counted, with no screening by free carriers or by a nearby defect of the other sign. The initial-state part is from the Kohn–Sham core level in the ground state, and the screening part is the rest, which is negative where the electrons screen the hole better than at the reference. The final state is the one that an SCF with a closed shell reached, and there are no satellites, widths or intensities. Few atoms lie beside a dilute defect, so a shift doesn't show that its peak could be seen. A small v is a vacancy.", "lab_check": "This method missed its lab check, whose mark was a mean miss of 25%. On 36 shifts of a host's atom with one or two known bonds changed, r²SCAN's mean miss was 0.63 eV, or 56% of the measured shifts' mean size (59% in HSE06 and 52% in PBEsol). Of the 34 that were measured at 0.3 eV or more, it gave 33 the right sign and 1 almost no shift, but it gave the smaller shift of Si–H in silicon the wrong sign. All are lines of O, C, Si, Ge or As, so no metal's line was checked, and none was measured at a lone defect in a bulk crystal. They are of the same bond at a surface, at an interface or in a film, where its strain, screening and charge differ. Our shift was too large in 13 of the 14 where our defect was charged (mostly O–H), and too small in 15 of the 22 where it was neutral. On 6 shifts between two forms of a guest, mostly in heavily doped or implanted samples, r²SCAN's mean miss was 2.55 eV (89%), with every sign right. Most of that miss is from two shifts in SiO₂ between forms of opposite charge, which it made about 2.5 times too large.", "known_error": "In our tests in r²SCAN, a cell about twice as large moved 35 shifts at 16 charged defects by a mean 0.02 eV (1.5% of their mean size) and at most 0.08, and 12 shifts at 6 neutral ones by a mean 0.04 eV (6%) and at most 0.15, at a deep defect in silicon. A cutoff of 600 eV with harder PAW files for the light elements moved 20 shifts by a mean 0.01 eV (0.7%). Like atoms' core levels in the perfect cells differ by up to 0.04 eV, and mostly by under 0.01, so a shift of under 0.1 eV means little. Searching 61 defects again, with three times the random moves, found a lower state at 7 of their 183 stable charges (4%).", "notes": ["With one k-point, atoms that should be alike beside a deep defect in silicon can differ in their places and shifts, and the most shifted of them is the one given. ", "This PAW file for As freezes the shallow 3d shell that holds the hole, which can put its shifts off, above all beside O or F. ", "In our tests on a few gas molecules, the frozen core of this PAW file for Si made Si 2p shifts about 10% larger than all-electron ΔSCF's in PySCF with bonds to F or Cl, and about 20% with bonds to O."], "lines": [{"line": "F 1s", "atom": "F1", "which": "the defect's own F", "neighbours_in_r²SCAN": "1 Si at 1.78 Å", "against": "the line of F_i(+1) in the same crystal", "shift_eV": {"r²SCAN": -3.65, "HSE06": -3.69, "PBEsol": -3.35}, "agreement_between_methods": "The three methods agree on the sign. They span 0.34 eV, or 10% of their mean size.", "parts_in_r²SCAN_eV": {"initial_state": -3.11, "screening": -0.54}, "alignment_and_images_included_in_r²SCAN_eV": -0.22, "reference_sites_in_r²SCAN": [{"neighbours": "2 Si at 1.75 Å"}]}, {"line": "As 3d", "atom": "As2", "which": "the defect's own As", "neighbours_in_r²SCAN": "4 Si at 2.41 to 2.63 Å", "against": "the line of As_Si(+1) in the same crystal", "shift_eV": {"r²SCAN": -0.73, "HSE06": -0.74, "PBEsol": -0.67}, "agreement_between_methods": "The three methods agree on the sign. They span 0.07 eV, or 10% of their mean size.", "parts_in_r²SCAN_eV": {"initial_state": -0.73, "screening": 0.0}, "alignment_and_images_included_in_r²SCAN_eV": -0.2, "reference_sites_in_r²SCAN": [{"neighbours": "4 Si at 2.42 Å"}]}, {"line": "Si 2p", "atom": "Si3", "which": "the Si whose bonds the defect changes most, or one of several such, which is on or near a site of its own, 1.8 Å from the nearest part of the defect", "neighbours_in_r²SCAN": "1 F at 1.78 Å, 3 Si at 2.37 Å and 1 As at 2.63 Å", "against": "the line of Si in the perfect crystal", "shift_eV": {"r²SCAN": 0.66, "HSE06": 0.68, "PBEsol": 0.59}, "agreement_between_methods": "The three methods agree on the sign. They span 0.09 eV, or 14% of their mean size.", "parts_in_r²SCAN_eV": {"initial_state": 0.56, "screening": 0.1}, "alignment_and_images_included_in_r²SCAN_eV": 0.02, "reference_sites_in_r²SCAN": [{"neighbours": "4 Si at 2.36 Å"}]}], "structure_in_r²SCAN": {"shape": "One F lies between the sites, with 1 Si at 1.78 Å. One As lies on a 4-fold site of Si, with 4 Si at 2.41 to 2.63 Å. Those two atoms are 4.41 Å apart.", "largest_force_eV_per_Å": 0.02, "triplet_above_the_closed_shell_at_this_structure_and_k_point_eV": 1.09, "nearest_and_most_shifted_atoms": {"columns": "atom, x, y and z (Å from the defect's middle), and initial-state shift (eV; As 3d, F 1s and Si 2p) from its own site in the perfect crystal, or for one of the defect's own atoms from its reference", "rows": ["F1 -1.273 -1.273 1.273 -3.11", "As2 1.273 1.273 -1.273 -0.73", "Si3 -0.248 -0.247 0.248 +0.56", "Si4 -0.026 2.711 -2.711 +0.48", "Si5 2.711 2.712 0.026 +0.48", "Si6 2.711 -0.026 -2.711 +0.48", "Si7 0.007 -2.771 2.772 -0.08", "Si8 -2.772 -2.772 -0.007 -0.09", "Si9 -2.772 0.008 2.772 -0.09", "Si10 1.439 -1.420 1.420 -0.20", "Si11 -1.421 1.440 1.420 -0.20", "Si12 -1.421 -1.420 -1.439 -0.20", "Si13 -1.383 -1.382 4.120 -0.12", "Si14 -1.383 -4.120 1.382 -0.12", "Si15 -4.120 -1.382 1.382 -0.12", "Si16 -1.383 4.068 -1.336 +0.07", "Si17 1.346 -4.131 4.131 -0.17"]}, "references": {"As_Si(+1)": "One As lies on a 4-fold site of Si, with 4 Si at 2.42 Å.", "F_i(+1)": "One F lies between the sites, with 2 Si at 1.75 Å. Of the host's other atoms, these have drawn apart: Si–Si from 2.36 to 3.50 Å."}, "primitive_cell_Å": ["0.0000 2.7221 -2.7221", "-2.7221 -2.7221 0.0000", "0.0000 2.7221 2.7221"], "supercell_matrix": [[-3, -6, -3], [-3, 0, 3], [-3, 0, -3]], "nearest_image_Å": 16.3}, "run_times": ["r²SCAN relaxation in VASP, with core levels and a triplet's single point, 3 runs (216 to 217 atoms): 1,629 to 1,992 s each on 16 vCPUs (AMD EPYC).", "r²SCAN relaxation of the perfect cell in VASP, with core levels and Bader charges (216 atoms): 645 s on 16 vCPUs (AMD EPYC).", "r²SCAN single point in VASP, and its Bader charges in critic2 (216 atoms): 600 s on 16 vCPUs (AMD EPYC).", "r²SCAN single points without a core hole and with each, in VASP, from a semilocal warm-up, 4 runs (216 to 217 atoms): 562 to 2,781 s each on 16 vCPUs (AMD EPYC, Intel Xeon).", "HSE06 single point without a core hole, in VASP, from a semilocal warm-up, 4 runs (216 to 217 atoms): 932 to 2,980 s each on 16 vCPUs (AMD EPYC, Intel Xeon).", "HSE06 single point with a core hole, in VASP, from a semilocal warm-up, 6 runs (216 to 217 atoms): 1,426 to 1,935 s each on 16 vCPUs (AMD EPYC, Intel Xeon).", "PBEsol single points without a core hole and with each, in VASP, from a semilocal warm-up, 4 runs (216 to 217 atoms): 415 to 1,395 s each on 16 vCPUs (AMD EPYC, Intel Xeon).", "PBEsol single point without a core hole, in VASP, from a semilocal warm-up (216 atoms): 205 s on 16 vCPUs (AMD EPYC)."]}